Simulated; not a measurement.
{"formula": "Ba2AtBr3", "space_group": "P-4m2", "property": "effective masses", "method": {"name": "r²SCAN+rVV10 without spin–orbit coupling or phonons, as the bare bands' conductivity masses, averaged over each edge's carriers at 300 K", "program": "The DFT code and BoltzTraP2 26.3.1", "known_error": "Without spin–orbit coupling, masses in compounds of Tl, Pb, Bi, Po or At can be far off, and in our tests on two lead chalcogenides were about four times the measured ones or more."}, "notes": ["A carrier's mass is the harmonic mean over directions.", "The distance to the next band is the least at one k-point, among the states within 0.1 eV of the edge.", "Spin–orbit coupling on its heavy atoms can change the masses markedly.", "Spin–orbit coupling splits a degenerate valence top, and can make the holes' density-of-states mass lighter.", "The remaining notes are on the crystal's structure and ground state.", "Nearly all the compounds of At from which the hull is built are copies of like elements' compounds, so a missing competing phase is likelier than usual.", "Spin–orbit coupling, left out unless a result names it, is strong in At. In our r²SCAN tests it raised four astatides' formation energies by 0.2 eV per At atom, lowered KAtF₄'s by as much, and narrowed the astatides' gaps by up to 0.9 eV.", "The gap of a halide in r²SCAN+rVV10 is typically 25 to 35% too narrow, by our tests.", "With spin–orbit coupling a gap in r²SCAN+rVV10 is usually too narrow, so it needn't be nearer the real one than the gap without."], "structure": {"cell": {"a": 5.574, "c": 7.895}, "sites": [["Ba", "2g", 0, 0.5, 0.2659], ["At", "1a", 0, 0, 0], ["Br", "1b", 0.5, 0.5, 0], ["Br", "1c", 0.5, 0.5, 0.5], ["Br", "1d", 0, 0, 0.5]], "relaxed_in": "r²SCAN+rVV10", "starting_structure": "a guess, made by putting other elements into another crystal's structure, with its cell estimated from like compounds, by learned potentials and a fit to DFT's volumes"}, "values": {"electron_mass_mₑ": 0.42, "electron_masses_by_direction_mₑ": {"in the ab plane": 0.41, "along c": 0.44}, "electron_density_of_states_mass_mₑ": 0.41, "effective_density_of_conduction_states_at_300_K_per_cm3": 6.6e+18, "conduction_bottom_at": "Γ", "distance_to_the_next_conduction_band_eV": 0.0, "hole_mass_mₑ": 1.0, "hole_masses_by_direction_mₑ": {"in the ab plane": 0.68, "along c": 13}, "hole_density_of_states_mass_mₑ": 3.9, "effective_density_of_valence_states_at_300_K_per_cm3": 1.9e+20, "valence_top_at": "M", "distance_to_the_next_valence_band_eV": 0.0}, "ground_state": {"method": "r²SCAN+rVV10", "program": "dft", "energy_above_hull_meV_per_atom": 89, "magnetic_order": "none"}, "notes_on_the_results": {"notes": ["Two bands meet at the valence top, to within 5 meV."]}, "run_times": {"this_property": ["r²SCAN+rVV10 single point with band energies, 2 runs (6 atoms, 36 k-points): 12 s (bands at 1 k-point) and 17 s (bands at 32 k-points) on 4 vCPUs (Intel Xeon).", "r²SCAN+rVV10 single point with band energies, 5 runs (6 atoms, 36 k-points): from 16 s (bands at 171 k-points) to 35 s (bands at 320 k-points) on 16 vCPUs (Intel Xeon), summing to 2.5 min.", "BoltzTraP2, band interpolation and Boltzmann transport (6 atoms, 7 bands, 668 irreducible k-points): 12 s on 4 vCPUs (Intel Xeon).", "Together these used 43 vCPU-minutes."]}}